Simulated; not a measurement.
{"formula": "NiIn6", "space_group": "P4/mmm", "property": "plasma frequency and Fermi velocity", "method": {"name": "r²SCAN", "program": "The DFT code and BoltzTraP2 26.3.1", "known_error": "In our tests on 28 metals, its plasma frequencies missed the measured ones by 13% in the median and were mostly too high, most of all in the magnets Fe and FeSn, at 1.7 and 2.6 times the measured."}, "notes": ["BoltzTraP2 interpolated the bands from 792 irreducible k-points. The sums over the Fermi surface are at 300 K, without spin–orbit coupling. The plasma frequency is Drude's, unscreened. All electrons are taken to have one mean free path λ, which isn't calculated. Correlations that make electrons heavier are left out."], "structure": {"cell": {"a": 4.424, "c": 8.362}, "sites": [["Ni", "1a", 0, 0, 0], ["In", "1b", 0, 0, 0.5], ["In", "1d", 0.5, 0.5, 0.5], ["In", "4i", 0, 0.5, 0.1838]], "relaxed_in": "r²SCAN", "starting_structure": "a calculated one from the Alexandria database"}, "values": {"plasma_frequency_eV": 7.35, "rms_fermi_velocity_1e5_m_per_s": 10.1, "resistivity_times_mean_free_path_1e-16_ohm_m2": 9.74, "lowest_plasma_frequency_eV": 6.98, "highest_plasma_frequency_eV": 7.53, "resistivity_times_mean_free_path_along_best_axis_1e-16_ohm_m2": 9.41, "resistivity_times_mean_free_path_along_worst_axis_1e-16_ohm_m2": 10.5}, "ground_state": {"method": "r²SCAN", "program": "dft", "energy_above_hull_meV_per_atom": 68, "magnetic_order": "none"}, "notes_on_the_results": {"notes": ["The plasma frequency is 7.53 eV in the ab plane and 6.98 along c, with a root mean square of 7.35. On their own k-mesh, these sums have 0.47 states per eV and atom at the Fermi level.", "The resistivity times λ is 9.41 × 10⁻¹⁶ Ω m² in the ab plane and 10.5 along c, with a harmonic mean of 9.74."]}, "run_times": {"this_property": ["r²SCAN single point with band energies, 2 runs (7 atoms, 294 k-points): 10 s (bands at 56 k-points) and 13 s (bands at 126 k-points) on 4 vCPUs (AMD EPYC).", "r²SCAN single point with band energies, 5 runs (7 atoms, 294 k-points): from 8 s (bands at 312 k-points) to 13 s (bands at 792 k-points) on 16 vCPUs (AMD EPYC), summing to 52 s.", "BoltzTraP2, band interpolation and Boltzmann transport, 4 runs (7 atoms): from 15 s (6 bands, 56 irreducible k-points) to 25 s (6 bands, 312 irreducible k-points) on 4 vCPUs (Intel Xeon), summing to 84 s.", "Together these used 21 vCPU-minutes."]}}